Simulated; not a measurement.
{"fragment": "Cl", "formula": "Cl", "face": "RuAl(100)", "about": "Part of a network of reactions for the thermal atomic layer deposition of RuAl on itself. The slab was cut from the crystal at rev-vdW-DF2's lattice (a = 2.993 Å), and is 8.8 Å thick, with its lowest 57% of atoms held and Al outermost. In rev-vdW-DF2 it had the lowest surface energy of 8 endings of 5 low-index faces that aren't polar, each in its smallest cell, at chemical potentials midway between those of the film's equilibria with its two neighbouring solids. In rev-vdW-DF2's tests of this slab with Cl, CO and an adatom, a finer k-mesh than the energies' moved an energy of adsorption by up to 0.02 eV (0.9%), a wider cell (where the site was the same) by 0.02 eV (0.9%), and more held layers by 0.02 eV (1.2%), where the percentages are of those energies' mean size.", "method": "Plane-wave PAW DFT. rev-vdW-DF2 made the structures and vibrations, from starts that learned potentials proposed, and r²SCAN+rVV10, optB88-vdW and RPBE are single points on those structures. optB88-vdW is close kin to rev-vdW-DF2, so their agreement shows little, and RPBE has no dispersion, so it binds large fragments too weakly. A star marks what is adsorbed. Each fragment is alone in its cell on a clean face, where a film that grows is crowded and rough. Energies are electronic, with no zero-point energy unless they say so. The slab is Al48Ru36, with its lowest 48 atoms held, in a cell of 1.07 nm² by 25 Å, with a dipole correction. Its k-mesh is 2×2 shifted for structures and 3×3 for energies, which are extrapolated from a Gaussian smearing of 0.2 eV. Each energy had a search for lower electronic states. rev-vdW-DF2's also tested for a magnet, and the other methods have spin only where it found one. Free molecules and solids were relaxed in rev-vdW-DF2 too, in cells and meshes of their own, and each method has one cutoff for them and the slab. Atoms count as bonded within 1.22 times the sum of their covalent radii plus 0.1 Å, and hollows of different stacking aren't told apart. Wavenumbers are with the slab held still, so by the reduced mass the stretch of a bond to one of its atoms is too low, by up to about half where that atom is much the lighter.", "search": "The learned potential PET-MAD relaxed 32 starts, which were made by docking it at random sites. Another learned potential relaxed 48 more starts. DFT relaxed 3 of the proposed structures.", "known_errors": ["Against 9 binding energies of H, O and small molecules on Ru, Rh and Ir, derived from measurements, the mean absolute error was 0.33 eV (29% of the mean size) in rev-vdW-DF2, 0.49 (43%) in r²SCAN+rVV10, 0.33 (29%) in optB88-vdW and 0.29 (25%) in RPBE. In rev-vdW-DF2, all of them were too strong. RPBE's error is mostly that of NH₃ and two alkanes, which it binds too weakly or not at all. In rev-vdW-DF2, 7 differences between them of over 0.2 eV (0.61 on average) were 25% off, and 100% had the right sign. So rev-vdW-DF2 missed our pass mark (0.2 eV and 25%, with differences under 50% off and 85% right in sign). Trends between faces are barely tested. No measured case had a halogen, a precursor or a large ligand, or was on Mo or a compound.", "A random 75 early fragments were searched again, about three times as hard and from another seed. In rev-vdW-DF2 that found a state over 0.1 eV lower (3% of a mean formation energy) in 6 of them, by at most 0.8 eV. The larger ones among them had had about 50 to 65 starts on PET-MAD, where later ones have 112."], "adsorption_energy_eV": {"reaction": "Cl(g) → Cl*", "unpaired_electrons_in_the_gas": 1, "rev-vdW-DF2": -4.21, "r²SCAN+rVV10": -4.2, "optB88-vdW": -4.24, "RPBE": -3.91, "range": "0.33 eV, 8% of their mean size (0.04 eV without RPBE)", "signs": "agree"}, "formation_energy_eV": {"reaction": "HCl(g) → Cl* + 0.5 H2(g)", "rev-vdW-DF2": -1.93, "r²SCAN+rVV10": -1.93, "optB88-vdW": -2.04, "RPBE": -1.71, "range": "0.33 eV, 17% of their mean size (0.11 eV without RPBE)", "signs": "agree"}, "desorption": {"about": "Whole, by detailed balance with an ideal gas, assuming that every collision sticks with no barrier, on 15 sites a nm². It may react sooner. The adsorbate's atoms vibrate harmonically on a rigid slab, with imaginary modes and those under 50 cm⁻¹ raised to that, which understates the entropy of what is loosely bound.", "°C": [200, 300, 400], "rev-vdW-DF2_zero_point_change_on_adsorbing_eV": 0.02, "free_energy_of_adsorption_at_10_Pa_eV": {"rev-vdW-DF2": [-3.26, -3.06, -2.86], "r²SCAN+rVV10": [-3.25, -3.05, -2.86], "optB88-vdW": [-3.29, -3.09, -2.9], "RPBE": [-2.96, -2.76, -2.57]}, "log10_rate_constant_per_s": {"rev-vdW-DF2": [-30.5, -22.8, -17.4], "r²SCAN+rVV10": [-30.5, -22.7, -17.3], "optB88-vdW": [-30.9, -23.1, -17.6], "RPBE": [-27.4, -20.2, -15.2], "range": [3.5, 2.9, 2.4], "range_without_RPBE": [0.4, 0.4, 0.3]}}, "in_rev-vdW-DF2": {"bonded": "Cl to 1 Al", "bonds_to_the_slab_Å": {"Cl1–Al(s)": [2.21]}, "bader_charge_e": -0.87, "work_function_eV": {"clean": 3.36, "with_it": 4.09}, "largest_move_of_a_slab_atom_Å": 0.22, "wavenumbers_cm-1": "58 58 274", "poses_and_their_eV_above_it_on_the_structures_mesh": [["Cl to 1 Al", 0.0], ["Cl to 2 Al", 0.15]], "structure_Å": "Cl1 0.00 0.00 2.43; Al(s) 0.00 0.00 0.22"}, "run_times": ["a search for a fragment's poses with the learned potential PET-MAD (85 atoms): 48 s on 16 vCPUs (AMD EPYC).", "relaxations with a learned potential, and not DFT (85 atoms): 2 s on one shared H100.", "rev-vdW-DF2 relaxation of a slab, 4 runs (84 to 85 atoms): 28 to 69 s each on 16 vCPUs (AMD EPYC).", "rev-vdW-DF2 single point on a slab, with a search for lower electronic states, 3 runs (84 to 85 atoms): 19 to 290 s each on 16 vCPUs (AMD EPYC).", "r²SCAN+rVV10 single point on a slab, with a search for lower electronic states, 2 runs (84 to 85 atoms): 89 to 145 s each on 16 vCPUs (AMD EPYC).", "optB88-vdW single point on a slab, with a search for lower electronic states, 2 runs (84 to 85 atoms): 42 to 48 s each on 16 vCPUs (AMD EPYC).", "RPBE single point on a slab, with a search for lower electronic states, 2 runs (84 to 85 atoms): 21 to 42 s each on 16 vCPUs (AMD EPYC).", "rev-vdW-DF2 force constants of an adsorbate by finite differences in the DFT code (85 atoms): 125 s on 16 vCPUs (AMD EPYC)."]}